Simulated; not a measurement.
{"formula": "Sc3Pd4Ga2", "space_group": "C2/m", "property": "relaxed structure and formation energy", "method": {"name": "r²SCAN", "program": "dft", "known_error": "On alloys and other crystals with few anions or none in our tests, it missed measured formation enthalpies by 0.05 eV per atom and volumes by 1.5% on average. Its competing phases and elements may have used any of our builds. Put on one zero, their energies agreed within 0.13 meV per atom in nine of ten, but about one magnetic run in fifty ended in another state."}, "notes": ["A learned potential took the relaxation's first steps, and DFT finished it. No distortion of lower symmetry was looked for, except any that an order of spins or orbitals brings, so the crystal may be unstable against one.", "The hull is built from a list of measured and predicted phases of these elements, in the same method. Most of those were relaxed by a learned potential and then loosely by DFT, which in a few left the potential's cell as it was.", "In our tests the cohesive energies of 22 transition metals missed by 0.4 eV per atom on average, and a compound carries its elements' errors in proportion.", "The states at the Fermi level are averaged over about 0.1 eV.", "A label such as Sc1 counts that element's sites, in the structure's order.", "The formation energy is relative to hcp Sc (ferromagnetic in r²SCAN, unlike the real metal; the moments lower that metal by about 40 meV per Sc atom), fcc Pd (ferromagnetic in r²SCAN, unlike the real metal; the moments lower that metal by about 10 meV per Pd atom) and α-Ga.", "Our list of phases has no other structure of this formula, so none was compared."], "structure": {"cell": {"a": 8.632, "b": 4.306, "c": 8.475, "beta": 92.33}, "sites": [["Sc", "2a", 0, 0, 0], ["Sc", "4i", 0.3652, 0, 0.5996], ["Pd", "4i", 0.0708, 0, 0.6442], ["Pd", "4i", 0.3048, 0, 0.9049], ["Ga", "4i", 0.3392, 0, 0.2076]], "relaxed_in": "r²SCAN", "before_relaxation": {"source": "a calculated one from the Alexandria database", "space_group": "C2/m", "cell": {"a": 8.627, "b": 4.348, "c": 8.52, "beta": 91.94}, "sites": [["Sc", "2a", 0, 0, 0], ["Sc", "4i", 0.3624, 0, 0.5965], ["Pd", "4i", 0.0647, 0, 0.6475], ["Pd", "4i", 0.3079, 0, 0.9051], ["Ga", "4i", 0.3379, 0, 0.2104]]}}, "values": {"formation_energy_eV_per_atom": -0.813, "energy_above_hull_meV_per_atom": 85, "cohesive_energy_eV_per_atom": 4.61, "band_gap_eV": 0.0, "states_at_fermi_level_per_eV_per_atom": 0.46, "unenhanced_sommerfeld_coefficient_mJ_per_K2_per_mol_of_atoms": 1.09, "density_g_per_cm3": 7.39, "volume_Å3_per_atom": 17.49, "magnetic_order": "none", "dimensions_of_bonding": 3, "is_polar": false, "nearest_neighbours_Å": {"Pd–Ga": 2.57, "Sc–Pd": 2.58}, "neighbours": {"Sc1": "8 Pd (2 at 2.78, 4 at 2.83 and 2 at 3.10 Å) and 6 Ga (4 at 3.14 and 2 at 3.35 Å)", "Sc2": "6 Pd at 2.58 to 3.05 Å, 3 Sc (1 at 2.93 and 2 at 3.34 Å) and 4 Ga (1 at 2.97, 2 at 3.26 and 1 at 3.32 Å)", "Pd1": "6 Sc at 2.58 to 3.10 Å, 2 Ga at 2.60 Å and 2 Pd at 2.69 and 2.93 Å", "Pd2": "4 Ga (1 at 2.57, 2 at 2.64 and 1 at 3.25 Å), 4 Sc (1 at 2.66, 1 at 2.78 and 2 at 2.83 Å) and 3 Pd (2 at 2.87 and 1 at 2.93 Å)", "Ga": "6 Pd (5 at 2.57 to 2.64 and 1 at 3.25 Å) and 7 Sc at 2.97 to 3.35 Å"}, "lowest_mixture_of_other_formulas": [{"formula": "ScPdGa", "space_group": "Pnma", "share_of_atoms": 0.619, "formation_energy_eV_per_atom": -0.892, "structure_is_from": "the Materials Project"}, {"formula": "Sc3Pd5", "space_group": "Cmcm", "share_of_atoms": 0.254, "formation_energy_eV_per_atom": -0.917, "structure_is_from": "OQMD"}, {"formula": "Sc2Pd5Ga", "space_group": "Pbam", "share_of_atoms": 0.127, "formation_energy_eV_per_atom": -0.89, "structure_is_from": "Alexandria"}], "energy_above_that_mixture_meV_per_atom": 85}, "notes_on_the_results": {"notes": ["No lower state came from starting with parallel or opposed spins."]}, "run_times": {"relaxation_and_ground_state": ["The learned potential PET-MAD, first guess at the structure, which DFT may not use (9 atoms): 13 s on 4 vCPUs (AMD EPYC).", "r²SCAN single point, 4 runs (9 atoms): from 10 s (240 k-points, light settings) to 16 s (72 k-points, spin-polarised) on 4 vCPUs (AMD EPYC), summing to 51 s.", "r²SCAN single point, 9 runs: from 6 s (9 atoms, 243 k-points, spin-polarised, light settings) to 20 s (18 atoms, 128 k-points, spin-polarised, light settings) on 16 vCPUs, summing to 1.8 min.", "r²SCAN relaxation (9 atoms, 240 k-points, 7 steps): 18 s on 16 vCPUs (AMD EPYC).", "r²SCAN single point with band energies (9 atoms, 300 k-points, bands at 348 k-points): 18 s on 16 vCPUs (AMD EPYC).", "Together these used 43 vCPU-minutes."]}}